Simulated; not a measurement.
{"formula": "MgCdO2", "space_group": "Pmmn", "property": "dielectric response", "method": {"name": "r²SCAN perturbation theory, at 0 K", "program": "dft", "known_error": "In our tests against measurements, in r²SCAN, electronic permittivities of main-group and closed-shell compounds were typically 4% too high (65 crystals), and static ones under 20 were 4% off (85, mostly measured at room temperature)."}, "notes": ["The indices and the reflectance, at normal incidence, hold well below the gap and above the vibrations, and the polarisability is by Clausius and Mossotti's relation. A single permittivity is a mean over directions, and the single index and the reflectance follow from the mean electronic permittivity. The principal indices are listed lowest first, and the birefringence is their spread.", "Tensors have x along a and y in the plane of a and b, and a Born tensor is that of the atom at its site's listed position, with a row for each direction of the field. An element's sites are numbered in the structure's order.", "The listed frequencies are harmonic, at Γ and transverse, with each degenerate set given once. Stability away from Γ wasn't calculated.", "The remaining notes are on the crystal's structure and ground state.", "The gap of an oxide of Zn, Cd, In or tetravalent Sn in r²SCAN is often half the real one."], "caution": "The crystal's structure or ground state is in some doubt; see the notes after the results.", "structure": {"origin_choice": 2, "cell": {"a": 3.12, "b": 4.499, "c": 6.416}, "sites": [["Mg", "2a", 0.25, 0.25, 0.115], ["Cd", "2a", 0.25, 0.25, 0.6302], ["O", "2b", 0.25, 0.75, 0.101], ["O", "2b", 0.25, 0.75, 0.6537]], "relaxed_in": "r²SCAN", "starting_structure": "a calculated one from the Open Quantum Materials Database"}, "values": {"static_permittivity": 19.1, "electronic_permittivity": 4.24, "ionic_permittivity": 14.8, "refractive_index": 2.06, "principal_refractive_indices": [2.01, 2.056, 2.108], "birefringence": 0.099, "reflectance_below_the_gap": 0.12, "electronic_polarisability_Å3_per_formula_unit": 5.58, "static_permittivity_tensor": [[17.2, 0, 0], [0, 26.3, 0], [0, 0, 13.7]], "electronic_permittivity_tensor": [[4.04, 0, 0], [0, 4.44, 0], [0, 0, 4.23]], "born_charges_e": [{"site": "Mg", "mean": 2.16, "tensor": [[2.1, 0, 0], [0, 2.03, 0], [0, 0, 2.35]]}, {"site": "Cd", "mean": 2.3, "tensor": [[2.3, 0, 0], [0, 2.44, 0], [0, 0, 2.15]]}, {"site": "O1", "mean": -2.23, "tensor": [[-2.25, 0, 0], [0, -2.04, 0], [0, 0, -2.39]]}, {"site": "O2", "mean": -2.23, "tensor": [[-2.15, 0, 0], [0, -2.43, 0], [0, 0, -2.11]]}], "infrared_active_frequencies_cm-1": [143, 171, 199, 242, 260, 342, 385, 447, 521], "permittivity_that_each_adds": [1.92, 6.63, 0.09, 1.12, 1.46, 1.52, 1.34, 0.57, 0.19], "other_optical_frequencies_cm-1": [97, 134, 136, 221, 247, 286, 324, 384, 390, 409, 489, 509], "highest_polar_longitudinal_frequency_cm-1": 623}, "ground_state": {"method": "r²SCAN", "program": "dft", "energy_above_hull_meV_per_atom": 69, "magnetic_order": "none"}, "notes_on_the_results": {"notes": ["Of the 14.8 that the ions add to the mean permittivity, 6.63 comes from the vibration at 171 cm⁻¹ (kinetic energy 64% O and 36% Mg), 1.92 from that at 143 cm⁻¹ (35% O, 33% Cd and 33% Mg) and 1.52 from that at 342 cm⁻¹ (57% Mg and 42% O). The polar vibrations' mean frequency, weighted by what each adds and taken over inverse squares, is 195 cm⁻¹.", "The lowest optical vibration's kinetic energy is 98% Cd, and the highest one's 85% O and 15% Mg.", "The structure's symmetry forbids piezoelectricity.", "The remaining notes are on the crystal's structure and ground state.", "Another structure of this formula, one from OQMD in space group R-3m, lies 10 meV per atom below the crystal."]}, "run_times": {"this_property": ["r²SCAN DFPT Γ-point phonons, permittivity and Born charges with their ground state (8 atoms, 168 k-points, further k-points of its own for the field's response): 18 s on 16 vCPUs (AMD EPYC)."]}}